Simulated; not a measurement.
{"conductor": "IrAl (CsCl type)", "grain_boundary": "asymmetric 35.4° boundary (1 -4 1)/(-11 -4 5) (Σ27)", "series": ["Asymmetric high-angle grain boundaries in IrAl (CsCl type)", "The asymmetric 35.4° boundary (1 -4 1)/(-11 -4 5) (Σ27) in cubic conductors"], "method_of_the_energies": "Plane-wave PAW DFT in our DFT code, at 0 K, without vibrations or spin–orbit coupling. The periodic cell has 278 atoms, and two boundaries about 17 Å apart, which an inversion makes alike. r²SCAN relaxed its atoms (to 0.015 eV/Å, on a coarser mesh, and without the program's test for saddles) and its third vector. The energies are single points on a mesh of 18 k-points in the whole zone, in a single layer along the normal, with a Gaussian smearing of 0.15 eV extrapolated to none, and with the search for lower electronic states on. Those in PBEsol and RPBE are on r²SCAN's structures, scaled evenly to each method's own bulk volume. The plane waves fade out smoothly around 570 eV in r²SCAN, 450 eV in PBEsol and 450 eV in RPBE. The boundary's energy is the excess over the perfect crystal, on the same k-points in the plane, so that much of their error cancels.", "method_of_the_resistance": "Landauer transmission at zero bias between two semi-infinite perfect crystals, from plane-wave PAW DFT in our DFT code, in r²SCAN, PBEsol, LAK (the meta-GGA of Lebeda, Aschebrock and Kümmel) and PBEsol+SOC (with spin–orbit coupling), all on one structure. The junction's potential comes from a slab of 396 atoms, with about 15 Å or more of each crystal, k-points that span 38 Å or more, a Gaussian smearing of 0.1 eV and no search for lower electronic states. Each crystal's potential comes from a bulk run of its own. The plane waves fade out smoothly around 570 eV in r²SCAN, 330 eV in PBEsol, 570 eV in LAK and 330 eV in PBEsol+SOC. The conductance per area, G, is averaged over the electrons' energies at 300 K, with the atoms at rest, and is summed over 42 inequivalent k-points in r²SCAN, on a fixed mesh of 10×8. With G₁ and G₂ the perfect crystals' ballistic conductances, the specific resistance is 1/G − (1/G₁ + 1/G₂)/2, a formula that takes the arriving electrons' directions to be randomised. 1 fΩ m² is 10⁻¹⁵ Ω m². The junction is one boundary of the periodic cell, cut midway to the next on each side, and not relaxed again. The program's second, refined self-consistent run was left out.", "structure_found_by": "Learned potentials only proposed the structures. 4 independent searches, and one more from their best, made 20,064 trials on the learned NEP89 and PET-MAD-XS, many with annealing, that varied the grains' slide and the boundary's number of atoms, and exchanged unlike atoms, at the crystal's own composition. The learned PET-MAD ranked the best, and another learned potential annealed the lowest again. r²SCAN relaxed 15 candidates, and this is the lowest that ended soundly, as the relaxation's mesh ranked them. No larger repeat was tried, and the search kept the boundary to a layer about 10 Å thick.", "tests": "These tests began from our usual meshes, which have a single layer of k-points along the normal. We tested one randomly drawn high-angle boundary in each of nine conductors, in r²SCAN. Grains about 1.7 times as thick changed the energy by at most 3%. Outside MoSi2, they changed the resistance by 4% in Cu and by under 2% in the rest. In six, 18 Å of each crystal in place of 11, and a finer sum over k-points, each changed the resistance by under 1%. MoSi2's changed by 7% with a longer slab and by 2% with a finer sum. Searches twice as long, from other seeds, changed the energy by at most 1.9% for eight boundaries in elemental metals and eight in compounds, but two of their resistances by 5 and 9%. For one boundary each in CoAl, RhAl, IrAl, NiSi and NiSi2, 22 Å of each crystal in place of 15 changed the resistance by at most 0.4%, though a crystal's potential had strayed by up to 0.5 eV. On 15 ordered grain boundaries in 11 conductors, 25 Å of each crystal in the slab changed the resistance by at most 0.5%. As a second code, SIESTA with TBtrans repeated 21 of our smaller general boundaries and faults in PBEsol, on the same structures and by the same formula. Of those, 9 had guests, and all were drawn at random. Our DFT code's whole resistance differed from SIESTA's by a median 0.9%, and by at most 19%.", "lab_check": "We found no usable measurement of the resistance of a boundary or fault in such a compound. On elemental metals' clean boundaries this method missed its lab check, as in earlier studies, since real polycrystals resisted up to several times as much. These energies haven't been compared with measurements.", "geometry": {"chosen": "At random, from the boundaries with unlike planes on the two sides that fit a small periodic cell, are turned by over 15° and lie over 10° from a symmetric one, leaving out those near Σ3 to Σ11. It stands for a general boundary, but isn't a draw from a real film's.", "lower grain": {"plane": "(1 -4 1)", "along_x": "[-1 -1 -3]"}, "upper grain": {"plane": "(-11 -4 5)", "along_x": "[-1 -1 -3]"}, "disorientation_deg": 35.4, "that_smallest_equivalent_rotation's_axis_from_the_boundary's_normal_deg": 18, "sigma": 27, "largest_strain_of_either_grain_in_the_plane_percent": 0.0, "r²SCAN_lattice_constants_A": [2.994, 2.994, 2.994]}, "doubts": ["Some of these results are doubtful; see the notes after them."], "energy_J_m2": {"r²SCAN": 1.64, "PBEsol": 1.59, "RPBE": 1.38}, "resistance": {"r²SCAN": {"specific_resistance_fOhm_m2": 8.13, "conductance_per_fOhm_m2": 0.08825, "perfect_crystal's_ballistic_conductance_per_fOhm_m2": {"lower grain": 0.312, "upper grain": 0.313}, "percent_of_channels_reflected": {"lower grain": 71.7, "upper grain": 71.8}, "percent_that_must_reflect_for_want_of_a_channel_at_the_same_wavevector_of_this_cell": {"lower grain": 10.0, "upper grain": 11.0}, "change_in_the_resistance_on_every_other_k_point_percent": -0.9}, "PBEsol": {"specific_resistance_fOhm_m2": 7.4, "conductance_per_fOhm_m2": 0.09558, "perfect_crystal's_ballistic_conductance_per_fOhm_m2": 0.327, "percent_of_channels_reflected": 70.8, "percent_that_must_reflect_for_want_of_a_channel_at_the_same_wavevector_of_this_cell": 10.0, "change_in_the_resistance_on_every_other_k_point_percent": -0.6}, "LAK": {"specific_resistance_fOhm_m2": 10.3, "conductance_per_fOhm_m2": 0.07264, "perfect_crystal's_ballistic_conductance_per_fOhm_m2": {"lower grain": 0.283, "upper grain": 0.286}, "percent_of_channels_reflected": {"lower grain": 74.3, "upper grain": 74.6}, "percent_that_must_reflect_for_want_of_a_channel_at_the_same_wavevector_of_this_cell": {"lower grain": 12.0, "upper grain": 13.0}, "change_in_the_resistance_on_every_other_k_point_percent": -4.9}, "PBEsol+SOC": {"specific_resistance_fOhm_m2": 8.34, "conductance_per_fOhm_m2": 0.08646, "perfect_crystal's_ballistic_conductance_per_fOhm_m2": {"lower grain": 0.311, "upper grain": 0.309}, "percent_of_channels_reflected": {"lower grain": 72.2, "upper grain": 72.1}, "percent_that_must_reflect_for_want_of_a_channel_at_the_same_wavevector_of_this_cell": {"lower grain": 12.0, "upper grain": 11.0}, "change_in_the_resistance_on_every_other_k_point_percent": -0.8}}, "its_range_across_methods_as_percent_of_their_mean": 33.4, "resistivity_that_one_such_boundary_across_a_line_every_10_nm_would_add_uOhm_cm": {"r²SCAN": 81.3, "PBEsol": 74.0, "LAK": 103, "PBEsol+SOC": 83.4}, "resistance_over_that_of_a_wall_that_scatters_every_electron_at_random": {"r²SCAN": 2.5, "PBEsol": 2.4, "LAK": 2.9, "PBEsol+SOC": 2.6}, "copper_by_the_same_methods": {"of": "the same boundary", "specific_resistance_fOhm_m2": {"r²SCAN": 0.167, "PBEsol": 0.168, "LAK": 0.171}, "this_one's_over_that": {"r²SCAN": 49, "PBEsol": 44, "LAK": 60}}, "another_form_of_this_boundary": {"about": "In r²SCAN, the next form, as the relaxation's mesh ranked them.", "energy_J_m2": 1.66, "specific_resistance_fOhm_m2": 7.91}, "the_boundary": {"about": "In r²SCAN, against the perfect crystal with as many atoms. An atom is disturbed if its dozen or so nearest neighbours lie, as a root mean square, over 0.26 Å from their places on either side, where one of the wrong element counts as missing.", "repeat's_area_A2": 114.1, "excess_volume_A3_per_A2": 0.54, "disturbed_atoms_per_nm2": 40.3, "thickness_of_their_layer_A": 6.5, "change_in_pairs_within_2.79_A_per_nm2": {"Al–Al": 7.0, "Al–Ir": -37.7, "Ir–Ir": 1.8}, "shortest_distances_A": {"Al–Al": {"here": 2.65, "in_the_bulk": 2.99}, "Al–Ir": {"here": 2.35, "in_the_bulk": 2.59}, "Ir–Ir": {"here": 2.71, "in_the_bulk": 2.99}}, "roomiest_hole's_distance_to_its_atoms_A": {"here": 2.13, "in_the_bulk": 1.67}}, "structure": {"repeat_in_the_plane_A": [[9.9287, 0.0, 0.0], [-4.513, 11.4883, 0.0]], "lower_crystal": {"fills_the_heights_below_A": -0.353, "vectors_A": [[-1.8052, -3.8294, 0.0], [8.1235, -3.8294, 0.0], [-0.9026, 2.7657, 0.7056]], "atoms_A": [["Ir", 0.903, 6.595, 0.706], ["Al", -1.354, 7.659, 0.0]]}, "atoms_between_A": [["Al", 6.763, 3.844, -0.003], ["Ir", 1.799, 3.842, -0.003], ["Al", 4.964, 0.0, 0.0], ["Ir", 0.0, 0.0, 0.0], ["Al", -1.348, 7.645, 0.003], ["Ir", 3.617, 7.647, 0.003], ["Ir", -0.911, 2.782, 0.688], ["Ir", 2.721, 10.411, 0.69], ["Al", -2.238, 10.413, 0.707], ["Al", 5.876, 6.585, 0.71], ["Al", 4.059, 2.779, 0.72], ["Ir", 0.91, 6.584, 0.72], ["Ir", 6.322, 1.713, 1.383], ["Al", 4.99, 9.336, 1.407], ["Ir", 0.02, 9.337, 1.411], ["Ir", -1.799, 5.528, 1.418], ["Al", 3.164, 5.529, 1.436], ["Al", 1.356, 1.718, 1.436], ["Al", 8.605, 0.64, 2.107], ["Ir", 3.639, 0.631, 2.11], ["Ir", 5.431, 4.474, 2.115], ["Ir", -2.684, 8.267, 2.135], ["Al", 2.276, 8.264, 2.142], ["Al", 0.452, 4.474, 2.169], ["Ir", -3.566, 11.04, 2.786], ["Al", 1.407, 11.034, 2.811], ["Ir", 2.725, 3.425, 2.81], ["Ir", 4.533, 7.203, 2.832], ["Al", 7.692, 3.423, 2.887], ["Al", -0.424, 7.191, 2.89], ["Ir", 3.668, 9.96, 3.486], ["Ir", 0.015, 2.357, 3.49], ["Al", -1.305, 9.942, 3.54], ["Al", 5.014, 2.377, 3.55], ["Ir", 1.827, 6.138, 3.585], ["Al", 6.806, 6.138, 3.602], ["Ir", 7.253, 1.269, 4.136], ["Al", 2.31, 1.312, 4.213], ["Ir", 0.945, 8.904, 4.219], ["Al", 5.915, 8.864, 4.284], ["Ir", -0.861, 5.078, 4.314], ["Al", 4.124, 5.114, 4.338], ["Al", 9.566, 0.209, 4.855], ["Ir", 4.594, 0.182, 4.873], ["Ir", -1.757, 7.814, 4.975], ["Al", 3.191, 7.776, 5.02], ["Ir", 6.437, 4.053, 5.034], ["Al", 1.385, 4.073, 5.134], ["Ir", -2.632, 10.629, 5.595], ["Al", 2.367, 10.587, 5.596], ["Ir", 3.729, 2.991, 5.604], ["Ir", 5.488, 6.76, 5.73], ["Al", 0.517, 6.57, 5.897], ["Al", -1.222, 3.202, 6.137], ["Ir", 1.001, 1.914, 6.249], ["Ir", 4.585, 9.563, 6.282], ["Al", 5.974, 1.886, 6.288], ["Al", -0.461, 9.58, 6.412], ["Ir", 2.883, 5.595, 6.569], ["Al", 7.582, 5.657, 6.714], ["Ir", 8.276, 0.85, 6.809], ["Al", 3.351, 0.923, 6.864], ["Ir", 1.769, 8.455, 6.967], ["Al", -3.094, 8.591, 7.096], ["Al", 5.022, 4.144, 7.591], ["Al", -3.892, 11.311, 7.679], ["Ir", 1.191, 11.18, 7.682], ["Al", 3.987, 7.479, 7.698], ["Ir", -0.931, 7.433, 7.741], ["Ir", 0.432, 4.498, 7.835], ["Al", 1.835, 2.299, 8.554], ["Ir", 6.659, 2.301, 8.601], ["Al", 3.591, 11.349, 8.934], ["Ir", -1.368, 11.472, 9.012], ["Al", 0.091, 9.323, 9.047], ["Ir", 5.149, 9.185, 9.067], ["Al", 2.778, 4.917, 9.132], ["Al", 6.503, 7.024, 9.23], ["Al", -0.851, 2.627, 9.257], ["Ir", 1.443, 7.051, 9.258], ["Ir", 7.737, 4.889, 9.272], ["Ir", 4.08, 2.816, 9.704], ["Al", 5.44, 0.572, 9.986], ["Ir", 0.51, 0.5, 10.054], ["Al", -2.609, 9.687, 10.165], ["Ir", 2.3, 9.759, 10.233], ["Al", 0.055, 5.253, 10.36], ["Al", 3.68, 7.542, 10.386], ["Ir", -1.206, 7.502, 10.469], ["Ir", 5.042, 5.39, 10.587], ["Al", 6.411, 3.222, 10.846], ["Ir", 1.392, 3.168, 10.885], ["Al", 2.797, 1.015, 11.166], ["Ir", 7.761, 0.974, 11.181], ["Al", 4.61, 10.234, 11.353], ["Ir", -0.365, 10.203, 11.445], ["Al", 1.014, 7.99, 11.575], ["Ir", 5.974, 8.019, 11.618], ["Al", 7.327, 5.785, 11.712], ["Ir", 2.346, 5.8, 11.79], ["Al", 3.698, 3.642, 11.995], ["Ir", -1.26, 3.631, 12.035], ["Al", 0.091, 1.456, 12.309], ["Ir", 5.062, 1.435, 12.35], ["Al", 1.91, 10.728, 12.515], ["Ir", -3.054, 10.704, 12.594], ["Al", -1.699, 8.495, 12.764], ["Ir", 3.269, 8.51, 12.772], ["Al", 4.611, 6.286, 12.927], ["Ir", -0.351, 6.296, 13.001], ["Al", 0.995, 4.124, 13.196], ["Ir", 5.971, 4.107, 13.247], ["Al", 7.331, 1.931, 13.474], ["Ir", 2.361, 1.923, 13.514], ["Al", -0.792, 11.207, 13.724], ["Ir", 4.169, 11.199, 13.743], ["Al", 5.53, 8.996, 13.937], ["Ir", 0.575, 8.993, 13.965], ["Al", 1.912, 6.781, 14.128], ["Ir", 6.872, 6.786, 14.167], ["Al", -1.694, 4.592, 14.367], ["Ir", 3.269, 4.598, 14.403], ["Al", 4.628, 2.408, 14.659], ["Ir", -0.338, 2.403, 14.67], ["Al", 1.017, 0.201, 14.893], ["Ir", 5.987, 0.202, 14.913], ["Al", 2.824, 9.486, 15.113], ["Ir", -2.133, 9.477, 15.138], ["Al", -0.787, 7.272, 15.323], ["Ir", 4.171, 7.283, 15.335], ["Al", 5.529, 5.086, 15.572], ["Ir", 0.568, 5.08, 15.585], ["Al", 1.923, 2.896, 15.835], ["Ir", 6.893, 2.889, 15.846], ["Al", 8.245, 0.693, 16.074], ["Ir", 3.278, 0.693, 16.078], ["Al", 0.124, 9.975, 16.293], ["Ir", 5.084, 9.973, 16.297], ["Al", 6.436, 7.766, 16.511], ["Ir", 1.475, 7.769, 16.518], ["Al", 2.827, 5.573, 16.75], ["Ir", -2.135, 5.568, 16.756]], "upper_crystal": {"fills_the_heights_above_A": 16.883, "vectors_A": [[-9.9287, 0.0, 0.0], [4.513, -11.4883, 0.0], [-3.6104, -2.1984, 0.2352]], "atoms_A": [["Ir", -2.134, 5.575, 16.765], ["Al", -4.39, 5.078, 15.589]]}}, "notes_on_the_results": {"doubts": ["In r²SCAN, PBEsol, LAK and PBEsol+SOC: a crystal's potential in the slab strays from its bulk's by over 0.15 eV somewhere, so the slab may be too short."]}, "run_times": ["r²SCAN relaxation of the bulk, in our DFT code (2 atoms): 7 s on 16 vCPUs (AMD EPYC).", "search for the boundary's low forms, on the learned potentials NEP89, PET-MAD-XS and PET-MAD, 5 runs: 6,216 to 6,309 s each on 32 vCPUs (Intel Xeon).", "anneals by molecular dynamics, and relaxations with a learned potential, and not DFT, 3 runs (262 to 278 atoms): 324 to 410 s each on one shared H100.", "r²SCAN relaxation of a form of the boundary, in our DFT code, 15 runs (260 to 278 atoms): 17 to 34 s each on one H100.", "r²SCAN single points of the grains' perfect crystals, in our DFT code, 2 runs (2 atoms): 8 to 15 s each on one H100.", "r²SCAN single point of the bicrystal, in our DFT code, 2 runs (276 to 278 atoms): 87 to 104 s each on one H100.", "PBEsol relaxation of the bulk, in our DFT code (2 atoms): 7 s on one H200.", "PBEsol single point of the bicrystal, in our DFT code (278 atoms): 48 s on one H100.", "PBEsol single points of the grains' perfect crystals, in our DFT code (2 atoms): 12 s on one H100.", "RPBE relaxation of the bulk, in our DFT code (2 atoms): 13 s on one H200.", "RPBE single point of the bicrystal, in our DFT code (278 atoms): 39 s on one H100.", "RPBE single points of the grains' perfect crystals, in our DFT code (2 atoms): 13 s on one H100.", "r²SCAN transmission in our DFT code, 2 runs (392 to 396 atoms): 272 to 276 s each on one H100.", "PBEsol transmission in our DFT code (396 atoms): 174 s on one H100.", "LAK transmission in our DFT code (396 atoms): 305 s on one H100.", "PBEsol+SOC transmission in our DFT code (396 atoms): 1,220 s on one H100."]}